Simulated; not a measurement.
{"formula": "Tl2Hg2UI6", "space_group": "C2/m", "property": "refractive index and optical absorption", "method": {"name": "r²SCAN+rVV10 by independent particles, moved to HSE06's gap, without excitons, local fields, phonons or spin–orbit coupling", "program": "dft", "known_error": "We have no test on magnets, and in our tests on 54 other crystals with direct gaps over 1.2 eV, it missed the refractive index measured below the gap by 3% on average."}, "notes": ["Spin–orbit coupling, which is left out, splits a partly filled f shell, and may change the gap and this spectrum markedly.", "The onsets share the error of HSE06's gap. We have no test on such magnets, and in our tests on four magnetic dioxides of actinides HSE06 missed the measured gap by 0.3 eV on average.", "The remaining notes are on the crystal's structure and ground state.", "A partly filled 5f shell has several states in r²SCAN, and a calculation can end in one that is up to 0.1 eV per atom above the lowest, with another gap and another ranking of the magnetic orders.", "The ground state's moments on uranium are the spins alone, without the orbital moments that spin–orbit coupling brings. The real moments on uranium, and their order, may be quite different, or they may vanish.", "r²SCAN puts the filled 5f levels of uranium too high and the empty ones too low, so the real gap may be much wider than r²SCAN's, as it was by 1.5 to 2 eV in our tests of three dioxides.", "r²SCAN+rVV10 can choose the wrong magnetic order, or give one to a crystal that really has none."], "caution": "The crystal's structure or ground state is in some doubt; see the notes after the results.", "values": {"refractive_index_at_long_wavelengths": 2.28, "electronic_permittivity": 5.19, "refractive_index_at_589_nm": 2.64, "refractive_index_at_589_nm_by_polarisation": {"at 16° from a": 2.39, "at 45° from c": 2.72, "along b": 2.79}, "birefringence_at_long_wavelengths": 0.171, "birefringence_at_589_nm": 0.404, "abbe_number": null, "onset_of_direct_absorption_at_1_per_μm_eV": 1.92, "onset_above_band_gap_eV": 0.23, "onset_of_direct_absorption_at_10_per_μm_eV": 2.33, "direct_absorption_at_589_nm_per_μm": 0.63, "efficiency_of_an_ideal_solar_cell_0.5_μm_thick_by_direct_absorption_percent": 19.8}, "structure": {"cell": {"a": 7.689, "b": 15.975, "c": 8.709, "beta": 119.07}, "sites": [["Tl", "4g", 0, 0.3218, 0], ["Hg", "4h", 0, 0.1792, 0.5], ["U", "2a", 0, 0, 0], ["I", "4i", 0.2204, 0, 0.7915], ["I", "8j", 0.2694, 0.1339, 0.241]], "relaxed_in": "r²SCAN+rVV10", "starting_structure": "a calculated one from the Alexandria database"}, "ground_state": {"method": "r²SCAN+rVV10", "program": "dft", "energy_above_hull_meV_per_atom": 108, "magnetic_order": "antiferromagnetic"}, "notes_on_the_results": {"notes": ["Every transition is moved up by 0.96 eV, which makes the least direct gap 1.80 eV, as in HSE06. The band gap in HSE06 is 1.69 eV, and without phonons nothing is absorbed between the two.", "The transition across r²SCAN+rVV10's least direct gap is forbidden or nearly so: its Kane energy 2|p|²/m is under 0.01 eV. The first transition at that point whose mean Kane energy is 1 eV or more lies 2.71 eV higher.", "Some polarisation reaches 1 per μm at 1.84 eV, and at 2.17 eV all of them do, a spread of 0.33 eV. The first polarisation lies along c and the last at 23° from a, 37° apart. In between, the strongest absorption falls back to 0.62 per μm, at 2.09 eV.", "Up to 9 eV, the mean ε₂, smoothed by 0.1 eV, has peaks of 2.0 at 2.3 eV and 7.7 at 5.7 eV.", "Light of 589 nm lies above the direct gap, so the index there is the real part of a complex one, which we haven't tested and which can change fast with the wavelength. The mean index doesn't rise from 656 nm to 486, where it is 2.51 and 2.18, so it has no Abbe number.", "Sunlight (AM1.5G) offers 22.9 mA/cm² above the band gap of 1.69 eV, of which a film 500 nm thick on a mirror, with no reflection at its front, absorbs 15.6 by direct transitions. With only the radiative loss of a perfect absorber with that gap, a film's efficiency would be 19.8%. That is as uncertain as the absorption near the edge.", "The shift exceeds the gap that it corrects, so the strength of the absorption near the edge is uncertain. Where that absorption is strong, the index is uncertain too, even at long wavelengths. In a magnet one shift for all transitions is crude, and those within an ion's own shell, which colour many such crystals, are missing. With Tl and uranium, spin–orbit coupling could lower the edge by anything from almost nothing to about 1.2 eV, and no value from this spectrum is corrected for that. If p, d or f levels of Tl, Hg, uranium and I form a band edge, spin–orbit coupling mixes them, which can brighten a weak or forbidden transition, though not one that parity forbids, and can shrink the spread between polarisations. r²SCAN+rVV10 misplaces the f levels of uranium, so the transitions from or to them are unreliable.", "The remaining notes are on the crystal's structure and ground state.", "The crystal's relaxation moved far from the starting structure.", "The crystal's strongest bonds, judged by their lengths, formed layers before its relaxation, and now form a three-dimensional network.", "The spins lie 7.7 Å or more apart and hardly couple, so they would be paramagnetic at all but the lowest temperatures.", "The ground state's band edges weren't searched for again with spin–orbit coupling, so its gap with that may be too wide."]}, "run_times": {"this_property": ["HSE06 single point with band energies, with its SCF unconverged (22 atoms, 6 k-points, bands at 8 k-points, spin-polarised): 97 s on 32 vCPUs (AMD EPYC).", "HSE06 single point with band energies, 2 runs (22 atoms, 6 k-points, bands at 8 k-points, spin-polarised): 7.7 to 15 min each on 32 vCPUs (AMD EPYC).", "PBEsol+U single point, 2 runs (22 atoms, 4 k-points, spin-polarised): 25 to 56 s each on 4 vCPUs (AMD EPYC).", "PBEsol+U single point (22 atoms, 4 k-points, spin-polarised): 63 s on 16 vCPUs (AMD EPYC).", "PBEsol+U search for the lowest filling of the orbitals (22 atoms, 4 k-points, spin-polarised, light settings): 6.7 min on 4 vCPUs (AMD EPYC).", "r²SCAN+rVV10 single point with independent-particle optics, 2 runs (22 atoms, 48 k-points, spin-polarised): 4.7 min (1 k-point for the optics, 64 empty bands) and 31 min (178 empty bands, k·p interpolation between the k-points) on 16 vCPUs (AMD EPYC).", "Together these used 23 vCPU-hours."]}}